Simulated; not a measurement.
{"formula": "Ba3Cu2Al2F16", "space_group": "P2_1", "property": "spontaneous polarisation and its reversal", "method": {"name": "r²SCAN, by the Berry phase along a path from a relaxed non-polar structure, at 0 K", "program": "The DFT code, with our own scripts for that structure, the path, the branch and the barrier", "known_error": "In our tests on 22 ferroelectric phases, the polarisation at 0 K was typically 28% from the one measured at finite temperature and usually too high, by half or more in all five with barriers under 5 meV per atom. At worst it was 6.6 times the measured one in SrBi₂Ta₂O₉ and 3.5 times in Sn₂P₂S₆, or 1.9 and 2.3 times other published values, which we took up only after seeing those misses. No measurement tests the barrier or the field."}, "notes": ["The polarisation is the change from the reference, a non-polar structure halfway to the reversed crystal, on the one branch that the Berry phase follows over 8 points of a path from there to the crystal, which are interpolated and not relaxed. It is the charge that this route carries, and one that moves other atoms, or turns whole molecules, can give another size or the opposite sign.", "The reference was relaxed with its symmetry held, and is given with its own axes, origin and order of sites.", "The reference is the top of the path. Another route could be easier.", "The ideal field comes from the path's steepest slope of the energy against the polarisation, with the whole crystal turning over at once. Real crystals switch at far lower fields, by moving the walls between domains, if they don't break down first.", "Of five far references that were found, DFT was given only the one that a learned potential, PET-OMat, chose after relaxing each itself. No value here is the potential's.", "The remaining notes are on the crystal's structure and ground state.", "r²SCAN can choose the wrong magnetic order, or give one to a crystal that really has none."], "caution": "Some of these results are doubtful; see the notes after them.", "structure": {"cell": {"a": 7.342, "b": 5.305, "c": 15.983, "beta": 96.51}, "sites": [["Ba", "2a", 0.165, 0, 0.1146], ["Ba", "2a", 0.2532, 0.0716, 0.53], ["Ba", "2a", 0.3111, 0.019, 0.8163], ["Cu", "2a", 0.2157, 0.5481, 0.3047], ["Cu", "2a", 0.4375, 0.0726, 0.3291], ["Al", "2a", 0.0804, 0.5816, 0.6593], ["Al", "2a", 0.33, 0.5256, 0.9755], ["F", "2a", 0.0337, 0.3868, 0.3663], ["F", "2a", 0.0518, 0.6318, 0.2099], ["F", "2a", 0.0571, 0.6328, 0.7675], ["F", "2a", 0.1022, 0.56, 0.5464], ["F", "2a", 0.1379, 0.9282, 0.3623], ["F", "2a", 0.1435, 0.7358, 0.9471], ["F", "2a", 0.1851, 0.2585, 0.956], ["F", "2a", 0.2089, 0.2995, 0.678], ["F", "2a", 0.2925, 0.7644, 0.6707], ["F", "2a", 0.3015, 0.5362, 0.0841], ["F", "2a", 0.367, 0.2534, 0.2307], ["F", "2a", 0.3893, 0.3945, 0.3894], ["F", "2a", 0.4001, 0.5148, 0.8727], ["F", "2a", 0.4057, 0.7614, 0.2632], ["F", "2a", 0.4699, 0.8206, 0.9925], ["F", "2a", 0.4997, 0.4195, 0.5674]], "relaxed_in": "r²SCAN", "starting_structure": "a measured one from the Crystallography Open Database"}, "values": {"spontaneous_polarisation_μC_per_cm2": 10.7, "switching_barrier_upper_bound_meV_per_atom": 28.3, "polar_well_depth_upper_bound_meV_per_atom": 28.3, "ideal_switching_field_upper_bound_MV_per_cm": 48.8, "its_components_along_the_axes_μC_per_cm2": {"b": -10.7}, "quanta_between_branches_μC_per_cm2": {"b": 13.7}, "shifts_along_the_polarisation_Å": {"Ba1": 0.38, "Ba2": 0.0, "Ba3": 0.28, "Cu1": 0.13, "Cu2": 0.0, "Al1": -0.05, "Al2": 0.24, "F1": -0.41, "F2": -0.32, "F3": -0.32, "F4": 0.06, "F5": -0.5, "F6": 0.4, "F7": 0.39, "F8": 0.18, "F9": 0.24, "F10": 0.19, "F11": 0.35, "F12": -0.36, "F13": 0.3, "F14": 0.33, "F15": 0.01, "F16": -0.54}, "reference_band_gap_eV": 0.88, "reference_energy_above_the_crystal_meV_per_atom": 28.3, "reference_structure": {"space_group": "P2_1/m", "cell": {"a": 7.317, "b": 5.33, "c": 15.886, "beta": 96.84}, "sites": [["Ba", "2e", 0.1866, 0.25, 0.1829], ["Ba", "2e", 0.2496, 0.25, 0.4746], ["Ba", "2e", 0.3312, 0.25, 0.8833], ["Cu", "2e", 0.0563, 0.25, 0.6716], ["Cu", "2e", 0.7285, 0.25, 0.3109], ["Al", "2e", 0.5886, 0.25, 0.6574], ["Al", "2e", 0.8258, 0.25, 0.9736], ["F", "2a", 0, 0, 0], ["F", "2e", 0.5489, 0.25, 0.7655], ["F", "2e", 0.5558, 0.25, 0.216], ["F", "2e", 0.6287, 0.25, 0.545], ["F", "2e", 0.7937, 0.25, 0.0823], ["F", "2e", 0.9009, 0.25, 0.8711], ["F", "4f", 0.0632, 0.5049, 0.5901], ["F", "4f", 0.1177, 0.002, 0.7561], ["F", "4f", 0.2378, 0.5123, 0.3236], ["F", "4f", 0.3411, 0.5108, 0.0525], ["F", "4f", 0.4176, 0.0114, 0.6277]]}}, "ground_state": {"method": "r²SCAN", "program": "dft", "energy_above_hull_meV_per_atom": 0, "magnetic_order": "ferrimagnetic"}, "notes_on_the_results": {"notes": ["The shifts of the crystal's sites run from the reference to the crystal, and are measured from the mean of the F atoms. The largest shift in any direction is 0.78 Å, of F.", "The path has a gap at every point that was calculated.", "Another reference, in space group P2_1/m, lies 70.6 meV per atom above the crystal. Its unrelaxed path's barrier is 70.6 meV per atom. By that route the polarisation would be 16.8 μC/cm² along +b, since other atoms end in other places, and so more or less charge is carried across the crystal.", "The search went on to far references, which take a large shear, or a shift of over 1.2 Å for some atom or 0.56 Å as a root mean square. Their paths' values are printed only for comparison, since a real crystal may well not switch by so long a route.", "A far one, in space group P2_1/m, lies 153 meV per atom above the crystal. Its unrelaxed path's barrier is 153 meV per atom, and it carries 10.7 μC/cm².", "The remaining notes are on the crystal's structure and ground state.", "Its opposed Cu moments are equal, as in an antiferromagnet, and it counts as ferrimagnetic only because no symmetry relates their sites.", "Without a U, the gap in r²SCAN of a compound with moments on an open d shell can be several times too narrow."]}, "run_times": {"this_property": ["r²SCAN relaxation, 5 runs (46 atoms, spin-polarised): from 36 s (36 k-points, 2 steps) to 2.0 min (18 k-points, 10 steps) on 16 vCPUs (AMD EPYC), summing to 4.9 min.", "r²SCAN single point, 3 runs (46 atoms, 60 k-points, spin-polarised): 46 s to 2.0 min each on 16 vCPUs (AMD EPYC), summing to 3.6 min.", "r²SCAN single point with band energies, 6 runs (46 atoms, 60 k-points, spin-polarised): from 82 s (bands at 57 k-points) to 4.3 min (bands at 64 k-points) on 16 vCPUs (AMD EPYC), summing to 16 min.", "r²SCAN single point with Berry-phase polarisation, 26 runs (46 atoms, 40 k-points, spin-polarised): 4.2 to 8.6 min each on 16 vCPUs (AMD EPYC), summing to 2.8 h.", "The learned potential PET-OMat, screening of polarisation-switching paths (46 atoms, 5 paths): 56 s on 4 vCPUs (Intel Xeon).", "Together these used 51 vCPU-hours."]}}